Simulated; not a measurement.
{"material": "amorphous SiO₂/largely crystalline HfO₂ with an oxide layer of 50% Bi and 50% Sc, at 3.6×10¹⁴ cations/cm²", "family": "thinner and thicker dipole layers between amorphous silica and largely crystalline hafnia", "design": {"dopant": "Sc", "codopant": "Bi", "share": 50, "cations": 4}, "added_cations_1e14_per_cm2": {"Bi": 1.81, "Sc": 1.81}, "method": "Learned potentials made this structure. NEP89 quenched the two films, and PET-MAD relaxed them, and then, with every mass set to 25 u, melted the middle of the stack at 5000 K, held it at 3200 K for 4.5 ps, cooled it to 1400 K in 9 ps and then to 100 K, and relaxed it. r²SCAN at 500 eV (PAW, Γ point, dipole correction) then relaxed it for up to 12 steps, towards 0.12 eV/Å. Atoms tagged 0 stayed where the potentials put them, and those tagged 2 moved as one body. The undoped stacks' and crystalline oxides' values were calculated beforehand in the DFT code, with the same PAW files. A threshold shift is the vacuum step of a blank, which is the same stack with a layer of HfO₂, less this stack's. The blank's layer has as many cations as this one. What HSE06 adds to the blank is taken from a blank with eight. No cell was tested for whether bonds still join the silica to the hafnia.", "check_against_measurements": "At this dose the method failed its check. With La, Al and Y, mean shifts from the blank were 0.165 V off, where predicting no shift gives 0.166, though the three came out in the measured order. From the stack with no layer, which wasn't the check's zero, they were 0.05 V off. The measured values were interpolated or scaled from other doses, and the other elements and quantities are unchecked at this one. No measured shift was compared for Bi. Measured with Sc alone, in other stacks: −0.05 V for a whole film of its oxide, with fixed charge taken out (Adachi et al., ECS Transactions 11(4), 157, 2007).", "limits": "There is no silicon channel, gate metal or fixed charge, and the layer was put at the interface by hand. The potentials have no explicit long-range electrostatics. PET-MAD's energies favour large dipoles more than r²SCAN's do, so it probably exaggerates differences between layers. The slab's free faces can set its gap. The melt's height is fixed by an assumed volume for each oxide, which the added thickness mostly repeats.", "note": "This is one small glass. Its step scatters from glass to glass by 0.6 to 1.2 V, depending on the layer, so only the mean of many is a prediction. A state's shares are as the DFT code divides it among the atoms, and another division would give other shares.", "zero_of_the_shifts": "The blank only adds HfO₂ to HfO₂, which should shift nothing, yet its vacuum step lies 0.21 ± 0.05 V from that of the stack with no layer, for an unknown cause. So the zero of these shifts is unsure by about that much, and those from the blank were mostly more negative than the measured ones.", "threshold_shift_of_all_cells_V": {"mean": -0.332, "standard_error": 0.062, "cells": 126, "mean_from_the_stack_with_no_layer": -0.119}, "r2SCAN": {"vacuum_step_hafnia_less_silica_eV": -1.073, "slab_gap_eV": 3.469, "highest_filled_state_shares": {"O": 0.94, "Si": 0.01, "Hf": 0.04, "Sc": 0.0, "Bi": 0.0}, "lowest_empty_state_shares": {"O": 0.41, "Si": 0.02, "Hf": 0.03, "Sc": 0.04, "Bi": 0.49}, "threshold_shift_V": -0.298, "largest_force_left_eV_per_angstrom": 0.184, "dopants": {"Bi": {"effective_coordination_number": 3.69, "oxygen_bond_angstrom": 2.157, "share_of_its_oxygens_on_Si": 0.62, "share_of_its_oxygens_on_Hf": 0.5}, "Sc": {"effective_coordination_number": 3.8, "oxygen_bond_angstrom": 1.989, "share_of_its_oxygens_on_Si": 0.67, "share_of_its_oxygens_on_Hf": 0.33}}, "Si_O_Si_bridges": 42, "oxygens_on_one_Si": 12, "O_O_bonds": 0}, "structure_from_the_learned_potentials": {"cell_angstrom": [10.5, 10.5, 28.0], "elements": "O O O O O O O O O Si O O Si Si O Si Si Si O O O O O O O Si O O O O O Si O O O O O O O O O O Si Si Si O Si O O O Si O O O Si Si O O Si Si Si O Si O Si Si O O Si O Si Si O Hf O O O O O O O Hf Hf O O O Hf Hf O Hf O O O Hf Hf O Hf O O O Hf O O O O O O Hf O O O O Hf O O Hf O Hf Hf O O O O Hf O Hf O O O O O Hf O Hf Hf O Hf Hf O Hf O Hf O O Sc O Sc Bi O O O Bi O O", "tags": "1001000100101011101011011101100011011110001100100000001011101111101100002221211212211121211222111111121212112122211111221221121112222212212221221111111111", "positions_angstrom": [[2.524, 2.448, 10.393], [7.977, 2.748, 6.93], [0.426, 9.484, 7.512], [3.762, 4.857, 14.497], [2.584, 2.646, 5.802], [4.185, 0.449, 6.264], [9.515, 9.741, 5.326], [1.562, 5.973, 9.859], [2.039, 4.202, 7.829], [7.746, 1.691, 8.125], [1.53, 3.435, 14.185], [6.371, 1.012, 7.669], [2.422, 1.044, 9.57], [0.568, 9.525, 5.886], [9.059, 7.095, 14.061], [5.281, 4.938, 9.707], [1.523, 5.623, 11.436], [9.56, 9.828, 8.3], [6.518, 10.346, 10.242], [1.297, 8.131, 5.388], [8.297, 6.254, 10.214], [3.798, 0.234, 9.869], [8.597, 4.931, 5.688], [0.142, 9.498, 12.308], [7.532, 2.161, 9.677], [3.52, 3.321, 11.336], [0.085, 3.268, 6.3], [7.73, 5.348, 12.544], [6.982, 7.85, 12.075], [8.351, 9.051, 7.544], [9.152, 0.88, 8.13], [5.559, 10.349, 6.922], [6.111, 1.565, 14.716], [0.2, 4.69, 11.635], [2.138, 6.81, 7.564], [1.088, 0.395, 10.24], [9.671, 9.239, 9.791], [6.856, 1.445, 12.277], [2.879, 4.769, 11.644], [9.245, 4.48, 8.272], [2.243, 1.184, 7.955], [7.773, 6.522, 7.64], [8.236, 5.661, 14.054], [5.436, 8.362, 12.414], [9.147, 3.828, 6.764], [1.614, 5.299, 5.506], [6.471, 0.484, 13.551], [8.038, 7.598, 5.303], [1.598, 0.23, 5.553], [6.657, 4.666, 8.899], [1.607, 3.85, 6.31], [4.051, 5.562, 8.822], [10.165, 6.702, 6.668], [6.602, 9.758, 5.782], [7.474, 1.03, 10.84], [1.216, 6.734, 6.229], [3.724, 2.706, 12.812], [5.732, 5.968, 10.881], [5.068, 9.716, 9.766], [2.69, 1.112, 6.385], [7.206, 6.377, 11.413], [1.455, 6.834, 12.473], [10.285, 10.209, 10.937], [4.76, 8.575, 10.915], [3.177, 3.35, 14.253], [8.066, 5.465, 8.82], [4.849, 3.551, 10.441], [9.047, 0.746, 11.206], [8.619, 6.443, 6.267], [5.19, 9.317, 8.153], [2.451, 5.576, 8.577], [8.099, 9.102, 5.933], [5.586, 3.964, 20.88], [4.116, 7.465, 22.267], [2.82, 2.218, 22.642], [4.168, 5.791, 18.947], [5.263, 9.214, 22.693], [7.439, 5.731, 18.861], [1.844, 3.935, 17.134], [8.116, 3.966, 20.69], [4.232, 2.122, 18.496], [6.702, 5.714, 21.171], [1.452, 2.218, 21.167], [1.763, 2.164, 19.081], [4.759, 4.154, 16.991], [1.849, 7.379, 16.927], [1.453, 9.216, 21.165], [0.724, 5.653, 17.317], [0.014, 2.214, 22.694], [3.035, 0.424, 18.523], [7.308, 8.156, 16.721], [2.821, 9.219, 22.64], [2.82, 5.72, 22.641], [4.116, 0.464, 22.27], [8.083, 3.809, 18.524], [4.266, 0.199, 16.856], [3.421, 4.008, 18.498], [1.428, 0.454, 17.194], [9.496, 2.225, 18.964], [9.267, 4.442, 14.415], [5.616, 9.299, 17.37], [2.866, 7.466, 20.683], [1.743, 9.108, 18.986], [5.261, 5.714, 22.693], [9.423, 1.141, 16.722], [8.07, 5.717, 22.646], [3.629, 2.341, 15.396], [5.19, 2.166, 16.632], [0.336, 3.967, 20.881], [6.935, 9.223, 19.036], [0.337, 7.467, 20.88], [0.014, 9.216, 22.693], [9.367, 7.466, 22.273], [6.947, 2.22, 19.104], [9.437, 9.411, 18.397], [4.996, 6.184, 15.222], [9.781, 4.175, 17.386], [0.569, 9.064, 17.28], [4.115, 3.964, 22.271], [8.116, 0.466, 20.688], [9.791, 7.09, 17.419], [8.072, 2.218, 22.647], [8.118, 7.465, 20.688], [0.465, 2.333, 17.59], [1.55, 5.803, 19.038], [6.703, 2.216, 21.173], [4.267, 9.161, 18.862], [5.422, 9.855, 13.096], [4.621, 7.528, 16.721], [2.866, 0.466, 20.684], [5.588, 0.466, 20.88], [9.369, 0.465, 22.271], [0.337, 0.466, 20.876], [1.451, 5.718, 21.167], [3.22, 7.427, 18.558], [5.263, 2.215, 22.697], [6.704, 9.216, 21.17], [8.215, 0.609, 18.533], [5.59, 7.465, 20.879], [9.366, 3.965, 22.274], [8.072, 9.218, 22.645], [8.192, 7.599, 18.514], [2.863, 3.966, 20.686], [0.013, 5.716, 22.695], [8.468, 8.702, 15.209], [6.934, 5.769, 15.006], [0.362, 8.036, 13.494], [8.234, 2.142, 15.276], [7.785, 10.216, 14.158], [6.816, 0.475, 17.067], [4.879, 7.374, 13.581], [10.383, 3.225, 12.976], [7.194, 3.185, 16.721], [10.456, 8.98, 15.32]]}, "structure_after_r2SCAN": {"cell_angstrom": [10.5, 10.5, 28.0], "elements": "O O O O O O O O O Si O O Si Si O Si Si Si O O O O O O O Si O O O O O Si O O O O O O O O O O Si Si Si O Si O O O Si O O O Si Si O O Si Si Si O Si O Si Si O O Si O Si Si O Hf O O O O O O O Hf Hf O O O Hf Hf O Hf O O O Hf Hf O Hf O O O Hf O O O O O O Hf O O O O Hf O O Hf O Hf Hf O O O O Hf O Hf O O O O O Hf O Hf Hf O Hf Hf O Hf O Hf O O Sc O Sc Bi O O O Bi O O", "tags": "1001000100101011101011011101100011011110001100100000001011101111101100002221211212211121211222111111121212112122211111221221121112222212212221221111111111", "positions_angstrom": [[2.512, 2.427, 10.387], [7.977, 2.748, 6.93], [0.426, 9.484, 7.512], [3.849, 4.909, 14.343], [2.584, 2.646, 5.802], [4.185, 0.449, 6.264], [9.515, 9.741, 5.326], [1.58, 5.969, 9.864], [2.039, 4.202, 7.829], [7.746, 1.691, 8.125], [1.599, 3.43, 14.209], [6.371, 1.012, 7.669], [2.441, 1.014, 9.572], [0.568, 9.525, 5.886], [9.313, 6.922, 13.952], [5.283, 4.94, 9.705], [1.69, 5.794, 11.466], [9.56, 9.828, 8.3], [6.571, 10.325, 10.2], [1.297, 8.131, 5.388], [8.309, 6.269, 10.195], [3.843, 0.25, 9.867], [8.597, 4.931, 5.688], [0.08, 9.432, 12.301], [7.54, 2.178, 9.664], [3.537, 3.29, 11.31], [0.085, 3.268, 6.3], [7.739, 5.314, 12.484], [7.033, 7.862, 12.059], [8.351, 9.051, 7.544], [9.152, 0.88, 8.13], [5.559, 10.349, 6.922], [6.169, 1.586, 14.605], [0.282, 5.147, 11.972], [2.138, 6.81, 7.564], [1.132, 0.328, 10.257], [9.675, 9.219, 9.777], [6.873, 1.446, 12.212], [2.882, 4.723, 11.632], [9.245, 4.48, 8.272], [2.243, 1.184, 7.955], [7.773, 6.522, 7.64], [8.371, 5.555, 13.955], [5.465, 8.344, 12.415], [9.147, 3.828, 6.764], [1.614, 5.299, 5.506], [6.465, 0.479, 13.466], [8.038, 7.598, 5.303], [1.598, 0.23, 5.553], [6.657, 4.666, 8.899], [1.607, 3.85, 6.31], [4.051, 5.562, 8.822], [10.165, 6.702, 6.668], [6.602, 9.758, 5.782], [7.508, 1.018, 10.8], [1.216, 6.734, 6.229], [3.752, 2.673, 12.781], [5.739, 5.973, 10.872], [5.099, 9.708, 9.768], [2.69, 1.112, 6.385], [7.217, 6.385, 11.397], [1.917, 7.108, 12.342], [10.297, 10.175, 10.927], [4.804, 8.555, 10.896], [3.258, 3.401, 14.205], [8.066, 5.465, 8.82], [4.854, 3.538, 10.407], [9.085, 0.752, 11.16], [8.619, 6.443, 6.267], [5.19, 9.317, 8.153], [2.451, 5.576, 8.577], [8.099, 9.102, 5.933], [5.943, 4.08, 20.702], [4.474, 7.581, 22.09], [3.178, 2.334, 22.464], [4.498, 5.922, 18.776], [5.62, 9.33, 22.515], [7.737, 5.825, 18.714], [2.16, 4.08, 16.963], [8.473, 4.082, 20.512], [4.54, 2.332, 18.303], [7.06, 5.83, 20.993], [1.809, 2.334, 20.99], [2.084, 2.291, 18.891], [5.03, 4.419, 16.705], [2.127, 7.514, 16.733], [1.81, 9.332, 20.987], [1.036, 5.784, 17.147], [0.371, 2.33, 22.516], [3.368, 0.552, 18.347], [7.604, 8.208, 16.579], [3.179, 9.335, 22.462], [3.177, 5.837, 22.463], [4.473, 0.581, 22.092], [8.384, 3.913, 18.309], [4.657, 0.362, 16.738], [3.68, 4.183, 18.361], [1.795, 0.547, 17.015], [9.825, 2.356, 18.768], [9.286, 4.238, 14.26], [5.936, 9.388, 17.198], [3.224, 7.582, 20.505], [2.061, 9.223, 18.802], [5.618, 5.83, 22.515], [9.841, 1.147, 16.61], [8.428, 5.834, 22.469], [3.773, 2.454, 15.378], [5.447, 2.351, 16.445], [0.693, 4.083, 20.703], [7.243, 9.364, 18.849], [0.694, 7.583, 20.702], [0.372, 9.332, 22.515], [9.724, 7.582, 22.095], [7.283, 2.3, 18.921], [9.761, 9.495, 18.32], [5.173, 6.075, 15.266], [10.096, 4.309, 17.222], [0.822, 9.209, 17.109], [4.472, 4.08, 22.093], [8.474, 0.582, 20.51], [10.114, 7.174, 17.381], [8.43, 2.334, 22.47], [8.475, 7.581, 20.511], [0.792, 2.462, 17.393], [1.92, 5.889, 18.855], [7.061, 2.333, 20.995], [4.589, 9.292, 18.688], [5.388, 9.872, 13.029], [4.905, 7.632, 16.624], [3.223, 0.583, 20.506], [5.945, 0.583, 20.703], [9.726, 0.581, 22.094], [0.695, 0.582, 20.699], [1.809, 5.834, 20.989], [3.532, 7.565, 18.37], [5.62, 2.331, 22.52], [7.061, 9.332, 20.992], [8.59, 0.713, 18.384], [5.947, 7.581, 20.702], [9.723, 4.082, 22.096], [8.429, 9.335, 22.468], [8.493, 7.695, 18.366], [3.221, 4.083, 20.508], [0.371, 5.833, 22.517], [8.588, 8.586, 14.939], [7.132, 5.817, 14.959], [0.572, 7.978, 13.416], [8.414, 1.876, 15.2], [7.759, 10.144, 14.041], [7.274, 0.55, 16.794], [5.001, 7.352, 13.595], [10.569, 3.314, 12.821], [7.485, 3.231, 16.53], [10.554, 8.959, 15.198]]}, "run_times": ["melt and quench of 2 cells with the learned potential PET-MAD, 64 runs (154 atoms): 2,175 to 4,203 s each on 4 vCPUs (AMD EPYC, Intel Xeon).", "r²SCAN relaxation, 128 runs (154 atoms): 75 to 1,168 s each on 16 vCPUs (AMD EPYC, Intel Xeon).", "HSE06 single point, 4 runs (154 atoms): 345 to 671 s each on 16 vCPUs (AMD EPYC, Intel Xeon)."]}